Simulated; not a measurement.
{"formula": "PbUO4", "space_group": "Pbcm", "property": "refractive index and optical absorption", "method": {"name": "r²SCAN with spin–orbit coupling, by independent particles, with the shift that would give HSE06's gap without the coupling, and without excitons, local fields or phonons", "program": "dft", "known_error": "In our tests it missed 15 measured gaps of compounds of Tl, Pb or Bi by 0.4 eV on average, mostly too low, and eight refractive indices were 4% too high."}, "notes": ["Each transition is smeared by 0.1 eV, which limits how well an onset is placed.", "The remaining notes are on the crystal's structure and ground state.", "Where empty 5f levels set the gap, that in r²SCAN can be far narrower than a hybrid functional's, and we haven't tested it against measurement.", "With spin–orbit coupling a gap in r²SCAN is usually too narrow, so it needn't be nearer the real one than the gap without."], "caution": "Some of these results are doubtful; see the notes after them.", "values": {"refractive_index_at_long_wavelengths": 2.25, "electronic_permittivity": 5.04, "refractive_index_at_589_nm": 2.32, "refractive_index_at_589_nm_by_polarisation": {"along a": 2.37, "along b": 2.33, "along c": 2.27}, "birefringence_at_long_wavelengths": 0.104, "birefringence_at_589_nm": 0.1, "abbe_number": 21, "onset_of_direct_absorption_at_1_per_μm_eV": 3.38, "onset_above_band_gap_eV": 0.55, "onset_of_direct_absorption_at_10_per_μm_eV": 4.19, "direct_absorption_at_589_nm_per_μm": 0, "efficiency_of_an_ideal_solar_cell_0.5_μm_thick_by_direct_absorption_percent": 2.2}, "structure": {"cell": {"a": 5.586, "b": 7.98, "c": 8.248}, "sites": [["Pb", "4d", 0.4947, 0.2049, 0.25], ["U", "4a", 0, 0, 0], ["O", "4c", 0.8425, 0.25, 0], ["O", "4d", 0.1357, 0.0395, 0.25], ["O", "8e", 0.2963, 0.0863, 0.5782]], "relaxed_in": "r²SCAN", "starting_structure": "a calculated one from the Materials Project"}, "ground_state": {"method": "r²SCAN", "program": "dft", "energy_above_hull_meV_per_atom": 0, "magnetic_order": "none"}, "notes_on_the_results": {"notes": ["Every transition is moved up by 1.47 eV, which without the coupling would make the least direct gap 3.17 eV, as in HSE06. The coupling narrows r²SCAN's least direct gap by 0.27 eV, to 1.42 eV, which the shift makes 2.90 eV. It narrows r²SCAN's band gap by 0.30 eV, and the same change turns the 3.14 eV in HSE06 into 2.83 eV.", "Direct absorption that is under 1 per μm, but can still matter in a thick piece, begins at the least direct gap of 2.90 eV.", "The polarisations' onsets lie close together: their spread, from where one reaches 1 per μm to where all do, is 0.05 eV.", "Up to 10 eV, the mean ε₂, smoothed, has a peak of 7.5 at 8.0 eV.", "Sunlight (AM1.5G) offers 2.9 mA/cm² above the band gap of 2.83 eV, of which a film 500 nm thick on a mirror, with no reflection at its front, absorbs 0.9 by direct transitions. With only the radiative loss of a perfect absorber with that gap, a film's efficiency would be 2.2%. That is as uncertain as the absorption near the edge.", "Without the coupling, by the same functional and shift, absorption would reach 1 per μm at 3.80 eV, which is 0.66 eV above its band gap of 3.14 eV; the spread between polarisations would be 0.36 eV; the index at 589 nm would be 2.31; the Abbe number would be 22.8; a film's efficiency would be 0.8%.", "With an empty 5f shell, the real absorption can begin far under HSE06's gap. UO₃'s begins about 1 eV under it (Wei et al., Chem. Sci. 16, 6744, 2025), and uranyl salts absorb from 2.5 eV (Skrodzki et al., Sci. Rep. 8, 11629, 2018), though our HSE06 gives UO₂F₂ a gap of 5.0 eV. The shift exceeds the unshifted direct gap with the coupling, so the strength of the absorption near the edge is uncertain. r²SCAN misplaces the f levels of uranium, so the transitions from or to them are unreliable."]}, "run_times": {"this_property": ["r²SCAN single point (24 atoms, 24 k-points): 27 s on 4 vCPUs (AMD EPYC).", "HSE06 single point with band energies (24 atoms, 36 k-points, bands at 6 k-points): 4.2 min on 16 vCPUs (AMD EPYC).", "r²SCAN+SOC single point with band energies (24 atoms, 24 k-points, with a search for the band edges over many further k-points): 9.0 min on 16 vCPUs (AMD EPYC).", "r²SCAN+SOC single point with independent-particle optics (24 atoms, 54 k-points, 1,458-point k-mesh for the optics, 250 empty bands): 95 min on 32 vCPUs (AMD EPYC).", "r²SCAN single point with independent-particle optics (24 atoms, 54 k-points, 1,458-point k-mesh for the optics, 125 empty bands): 4.3 min on 16 vCPUs (AMD EPYC).", "r²SCAN single point with independent-particle optics (24 atoms, 48 k-points, 125 empty bands): 12 min on 4 vCPUs (AMD EPYC).", "Together these used 56 vCPU-hours."]}}